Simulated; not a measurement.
{"material": "amorphous Zr₄₇La₂₈Y₂₅ oxide", "family": "amorphous high-κ oxides", "design": {"base": "Zr", "second": "Y", "second_percent": 25, "third": "La", "third_percent": 28, "fourth": null, "fourth_percent": 0, "nitrogen": 0}, "nominal_atomic_percent": {"La": 10.24, "O": 63.44, "Y": 9.14, "Zr": 17.18}, "method": "The learned potential PET-MAD-S 1.6 cooled 6 melts of about 103 atoms (starting temperature 3800 to 4500 K) at 84 to 98 K/ps, with its pressure corrected to DFT's, to 45% of their starting temperature, and then to 300 K in a few ps. r²SCAN+rVV10 then relaxed each glass's atoms and volume at 0 K. Springs kept the hot anions from pairing. So fast a quench leaves more disorder than a real glass has, and the composition may really crystallise or unmix. VASP then calculated the cells in r²SCAN+rVV10 at one k-point, without spin. A cell counts as relaxed if no force is over 0.15 eV/Å. A learned potential proposes how the ions follow a strain or a field, and directions in which it slides are pinned. That can leave one cell's modulus a fifth too high. The moduli are Voigt's averages, an upper bound. Neighbours are counted within 1.32 times the cation's usual distance to its three nearest anions, and their means are over the cations. The mean bond length averages each kind of bond's median. The formation energy is from the elements' crystals and molecules, whose runs had their own cutoff and k-meshes, with no correction. The electrons' responses are plain r²SCAN's. The spectrum is of independent electrons on a finer mesh, with the empty bands raised by HSE06's shift. Tauc's line is fitted where α is 30,000 to 200,000 per cm, and no gap is given where it ends well below the cells' lowest transitions. The index is at 633 nm, from ε∞ in a finite field, with that spectrum's dispersion.", "check_against_measurements": {"summary": "Against measurements on dense films and bulk glasses of oxides and oxynitrides, this method's mean error, and its root-mean-square error in a change, were: density 1% low and 5% (45 cases); Young's modulus 18% low and 21% (29 cases); index 1% high and 3% (34 cases); dielectric constant κ 3% low and 37% (76 cases); Tauc gap 13% low and 23% (31 cases, and 1 with no value). Over amorphous materials of all sorts, they were 1% high and 2% for 50 bond lengths, and 1% high and 13% for 53 coordination numbers. No formation energy or thermal conductivity was compared.", "properties": {"density": {"bar": "met", "least_change_taken_as_resolved": "12%"}, "Young's modulus": {"bar": "missed, with an error in a change of 21% (23% among films), against a bar of 11% and 64% for predicting no change", "least_change_taken_as_resolved": "26%"}, "refractive index": {"bar": "missed, with an error in a change of 4.1% among films, against a bar of 3.5% and 19% for predicting no change", "least_change_taken_as_resolved": "7%"}, "dielectric constant κ": {"bar": "missed, with an error in a change of 37% (45% among films), against a bar of 15% and 90% for predicting no change", "least_change_taken_as_resolved": "57%"}, "Tauc gap": {"bar": "missed, with an error in a change of 23%, against a bar of 9% and 39% for predicting no change", "least_change_taken_as_resolved": "26%"}, "mean bond length": {"bar": "missed, with an error in a change of 2.7% among films, against a bar of 2% and 22% for predicting no change", "least_change_taken_as_resolved": "4%"}, "mean coordination number": {"bar": "missed, with an error in a change of 13% (15% among films), against a bar of 10% and 69% for predicting no change", "least_change_taken_as_resolved": "17%"}}}, "known_limit": "In the comparison with measurements, five of nine films with much La or Zr had a calculated κ of 1.6 to 1.8 times the measured one, though two of LaLuO₃ had a third too little. So a rise in κ that comes from adding either may not be real.", "density_g_per_cm3": {"mean": 5.679, "standard_error": 0.029, "cells": 6}, "youngs_modulus_gpa": {"mean": 114.42, "standard_error": 2.666, "cells": 6}, "refractive_index": {"mean": 2.1, "standard_error": 0.006, "cells": 4}, "static_dielectric_constant": {"mean": 23.18, "standard_error": 0.745, "cells": 4}, "tauc_gap_ev": {"mean": 5.202, "standard_error": 0.052, "cells": 4}, "mean_coordination": {"mean": 6.562, "standard_error": 0.064, "cells": 6}, "mean_bond_length_angstrom": {"mean": 2.284, "standard_error": 0.004, "cells": 6}, "formation_energy_ev_per_atom": {"mean": -3.748, "standard_error": 0.004, "cells": 6}, "reuss_lower_bound_on_youngs_modulus_gpa": 106.853, "neighbours": {"La": {"O": {"number": 7.063, "median_distance_angstrom": 2.499}}, "O": {"La": {"number": 1.135, "median_distance_angstrom": 2.499}, "Y": {"number": 0.962, "median_distance_angstrom": 2.314}, "Zr": {"number": 1.686, "median_distance_angstrom": 2.122}}, "Y": {"O": {"number": 6.614, "median_distance_angstrom": 2.314}}, "Zr": {"O": {"number": 6.236, "median_distance_angstrom": 2.122}}}, "spectrum": {"note": "Near and below the gap it includes the defect states that so fast a quench leaves.", "photon_energy_ev": [4.2, 4.7, 5.2, 5.7, 6.2, 6.7, 7.2, 7.7, 8.2], "epsilon_2": [0.0, 0.003, 0.052, 0.434, 1.612, 3.345, 4.667, 5.146, 5.07]}, "notes_on_the_results": {"remarks": ["HSE06's highest filled and lowest empty levels at Γ, which may be a defect's, lie 4.52, 5.11, 5.31, 5.06 eV apart in the cells. It puts the six levels on each side of the gap 1.11 eV further apart, on average, than r²SCAN does.", "Tauc's line is fitted to the cells' mean r²SCAN spectrum of independent electrons, raised by that much, where α is 30,000 to 200,000 cm⁻¹. α first reaches 10,000 cm⁻¹ at 5.35 eV and 100,000 cm⁻¹ at 5.95 eV.", "The cells' own indices are 2.100, 2.109, 2.082, 2.108, and those cells' mean density is 5.669 g/cm³."]}, "run_times": ["melt and quench on the learned potential PET-MAD-S 1.6 (with VASP's single points, to correct its pressure), 6 runs (101 to 104 atoms): 3,866 to 8,899 s each on 4 vCPUs (AMD EPYC, Intel Xeon).", "r²SCAN+rVV10 relaxation in VASP, 6 runs (101 to 104 atoms): 620 to 2,541 s each on 16 vCPUs (AMD EPYC).", "r²SCAN response to a field in VASP, 4 runs (101 to 104 atoms): 1,755 to 3,298 s each on 16 vCPUs (AMD EPYC, Intel Xeon).", "r²SCAN+rVV10 force constants in VASP, 4 runs (101 to 104 atoms): 707 to 1,057 s each on 16 vCPUs (AMD EPYC, Intel Xeon).", "r²SCAN+rVV10 elastic constants in VASP, 6 runs (101 to 104 atoms): 1,125 to 2,900 s each on 16 vCPUs (AMD EPYC).", "HSE06 levels in VASP, 4 runs (101 to 104 atoms): 381 to 1,314 s each on 16 vCPUs (AMD EPYC).", "r²SCAN optical spectrum in VASP, 4 runs (101 to 104 atoms): 1,445 to 1,933 s each on 16 vCPUs (AMD EPYC, Intel Xeon)."]}